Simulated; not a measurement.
{"formula": "NaTaO3", "space_group": "Pm-3m", "property": "elastic stiffness", "method": {"name": "r²SCAN, from the stresses under strains of about 1% with the atoms relaxed, at 0 K", "program": "dft", "known_error": "In our tests of r²SCAN on semiconductors and insulators without moments, the bulk modulus was typically 6% from the measured one (167 crystals), and the shear modulus 4%, mostly too high (57)."}, "notes": ["The constants are the independent ones, in Voigt's notation.", "The first three moduli are a polycrystal's, as Hill's means of Reuss's and Voigt's bounds, and they give the sound speeds and the Debye temperature. The hydrostatic bulk modulus is a single crystal's, in the limit of zero pressure. The minimum conductivity is Cahill's estimate of what vibrations alone would carry in the same solid fully disordered, at high temperature, and isn't the crystal's.", "An elastically stable crystal can still have unstable vibrations.", "The values leave out spin–orbit coupling.", "The remaining notes are on the crystal's structure and ground state.", "A measured crystal that otherwise matches it is reported with a distortion to a lower symmetry, which the calculated one lacks.", "The gap in r²SCAN is typically 20 to 30% too narrow, by our tests.", "With spin–orbit coupling a gap in r²SCAN is usually too narrow, so it needn't be nearer the real one than the gap without."], "values": {"bulk_modulus_GPa": 213, "shear_modulus_GPa": 122, "young_modulus_GPa": 307, "poisson_ratio": 0.26, "elastically_stable": true, "elastic_constants_GPa": {"C11": 483, "C12": 78.2, "C44": 85.5}, "density_g_per_cm3": 6.82, "hydrostatic_bulk_modulus_GPa": 213, "bulk_modulus_bounds_GPa": [213, 213], "shear_modulus_bounds_GPa": [111, 132], "universal_anisotropy_index": 0.94, "bulk_over_shear_modulus": 1.75, "young_moduli_along_x_y_z_GPa": [461, 461, 461], "linear_compressibilities_along_x_y_z_per_TPa": [1.56, 1.56, 1.56], "longitudinal_sound_speed_km_per_s": 7.42, "transverse_sound_speed_km_per_s": 4.23, "mean_sound_speed_km_per_s": 4.7, "debye_temperature_K": 606, "minimum_lattice_thermal_conductivity_W_per_m_K": 1.7}, "measured": ["Measured on NaTaO3 (Pnma): density 7.127 g/cm³ (single crystal).", "Measured on NaTaO3 (perovskite type, Pnma): density 7.119 g/cm³ (X-ray cell volume)."], "structure": {"cell": {"a": 3.945}, "sites": [["Na", "1a", 0, 0, 0], ["Ta", "1b", 0.5, 0.5, 0.5], ["O", "3c", 0, 0.5, 0.5]], "relaxed_in": "r²SCAN", "starting_structure": "a calculated one from the Materials Project"}, "ground_state": {"method": "r²SCAN", "program": "dft", "energy_above_hull_meV_per_atom": 24, "magnetic_order": "none"}, "notes_on_the_results": {"notes": ["The remaining notes are on the crystal's structure and ground state.", "The crystal lies 24 meV per atom above another structure of this formula, a measured one (COD 2310716) in space group Pnma."]}, "run_times": {"this_property": ["r²SCAN relaxation in a fixed cell for the elastic constants, 2 runs (5 atoms, 500 k-points, 1 step): 11 s each on 4 vCPUs (Intel Xeon)."]}}